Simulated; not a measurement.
{"formula": "CoPd6Cu", "space_group": "P4/mmm", "property": "orbital make-up of the electronic states", "method": {"name": "r²SCAN, with Löwdin's projections of the states", "program": "our DFT code", "known_error": "In our tests on 61 crystals, our DFT code and VASP agreed within 0.05 eV on a centre and 1 point on a share nine times in ten, but another choice of orbitals often changes a share by 10 to 60% of itself, and typically moves a centre by 0.1 eV, or by 0.3 for an early metal's d and 0.7 for a metal's p."}, "notes": ["Our DFT code projects the states on free atoms' orbitals, made orthogonal by Löwdin's method, and our own script averages over energy, so counts and shares are approximate.", "A shell's centre is the mean energy of the middle 80% of its filled states, over all its element's atoms, and its marks are the means around their 10% and 90% points. Its count includes its share of the bonds, so a formally empty shell has one too.", "Energies are from the Fermi level, and states are counted down to −12 eV. A shell may have gaps between its marks, so its centre is a mean and needn't be a level. Weight in a distant band can pull a mark far out, and the centre too.", "Densities of states are of both spins, and are converged to about 5%, except beside narrow peaks and in dips. Those at the Fermi level are averaged over about 0.1 eV, so beside a steep edge they take in its tail.", "The rest of the states lies in shells that aren't named, such as most elements' outer s, or in no orbital, as between the atoms. Most metals' empty p shells aren't projected on, so their neighbours' counts and shares take in part of that weight.", "The remaining notes are on the crystal's structure and ground state.", "r²SCAN puts the magnetic metals Cr, Fe and Co too low in energy beside many of their compounds, so one that has been made can seem unstable, most of all where that element is among its competing phases.", "r²SCAN can give a metal moments that are too large, or that the real one lacks, and can choose the wrong order."], "caution": "The crystal's structure or ground state is in some doubt; see the notes after the results.", "values": {"filled_shells": {"Co 3d": {"electrons_per_atom": 7.5, "centre_eV": -2.83, "lower_mark_eV": -4.9, "upper_mark_eV": -0.6}, "Pd 4d": {"electrons_per_atom": 9.3, "centre_eV": -2.76, "lower_mark_eV": -4.8, "upper_mark_eV": -0.7}, "Cu 3d": {"electrons_per_atom": 9.8, "centre_eV": -2.08, "lower_mark_eV": -3.7, "upper_mark_eV": -0.9}}, "states_at_the_fermi_level_per_eV_per_atom": 1.06, "mean_states_per_eV_per_atom_in_ranges_from_the_fermi_level": {"−1.5 to 0 eV": 1.67, "−0.3 to 0 eV": 1.13, "0 to 0.3 eV": 0.82, "0 to 1.5 eV": 0.55}, "shares_at_the_fermi_level_percent": {"Pd 4d": 70, "Co 3d": 15, "Cu 3d": 3, "the rest": 13}, "states_at_the_fermi_level_per_eV_per_atom_of_its_element": {"Co 3d": 1.26, "Pd 4d": 0.99, "Cu 3d": 0.24}}, "structure": {"cell": {"a": 3.831, "c": 7.741}, "sites": [["Co", "1a", 0, 0, 0], ["Pd", "1c", 0.5, 0.5, 0], ["Pd", "1d", 0.5, 0.5, 0.5], ["Pd", "4i", 0, 0.5, 0.2487], ["Cu", "1b", 0, 0, 0.5]], "relaxed_in": "r²SCAN", "starting_structure": "a calculated one from the Alexandria database"}, "ground_state": {"method": "r²SCAN", "program": "our DFT code", "energy_above_hull_meV_per_atom": 24, "magnetic_order": "ferromagnetic", "kind_of_order_is_decided_in_this_method": false}, "notes_on_the_results": {"notes": ["Within 1.5 eV of the Fermi level the density of states, per eV and atom and averaged over about 0.1 eV, is highest (2.49) at −0.95 eV. Within 1.5 eV of the Fermi level it is lowest (0.26) at the upper end of that range.", "The remaining notes are on the crystal's structure and ground state.", "The magnetic order is undecided, since the lowest states are too close to rank with confidence."]}, "run_times": {"this_property": ["Our DFT code, r²SCAN single point with density of states (8 atoms, 405 k-points, 2,601-point k-mesh for the density of states, spin-polarised): 41 s on 16 vCPUs (AMD EPYC)."]}}